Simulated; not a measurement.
{"formula": "SrSeS2", "space_group": "C2/c", "property": "phonon spectrum", "method": {"name": "harmonic phonons by finite displacements in r²SCAN+rVV10", "program": "Our DFT code for the forces and phonopy 4.13 for the interpolation, with our own scripts for the force constants and sums", "known_error": "In our tests of r²SCAN, 11 of 136 crystals with a measured structure had an imaginary mode, and in 7 crystals whose lowest mode was at 20i to 73i cm⁻¹, VASP's lay within 9 cm⁻¹ of it."}, "notes": ["The force constants are from frozen waves at 6 distinct wavevectors, on a superlattice that is at least 11 Å across.", "The LO–TO splitting is from Born charges and ε∞ found by perturbation theory in our DFT code with r²SCAN.", "The zone's boundary is listed only where a wave doubles the cell.", "The dispersion's lines are in the reciprocal axes of the conventional cell, and run from Γ up to the wave that doubles the primitive cell. A point with * is interpolated, which is least sure for the lowest branches, and can make a real mode imaginary. At ζ = 0 the longitudinal modes have their shift for that direction.", "A negative frequency is an imaginary one.", "Wavevectors q are in the reciprocal axes of the conventional cell."], "caution": "Some of these results are doubtful; see the notes after them.", "structure": {"cell": {"a": 8.299, "b": 7.421, "c": 8.26, "beta": 120.19}, "sites": [["Sr", "4e", 0, 0.1182, 0.25], ["Se", "4e", 0, 0.6009, 0.25], ["S", "8f", 0.1445, 0.2078, 0.6567]], "relaxed_in": "r²SCAN+rVV10", "starting_structure": "a calculated one from the Alexandria database"}, "values": {"has_imaginary_modes": true, "most_imaginary_frequency_cm-1": -35, "most_imaginary_at": "q = (1, 0, 0)", "highest_frequency_cm-1": 383, "optical_frequencies_at_gamma_cm-1": [29, 52, 58, 60, 76, 94, 103, 112, 112, 156, 175, 175, 175, 233, 234, 259, 262, 343, 354, 377, 383], "frequencies_at_zone_boundary_cm-1": {"q = (1, 0, 0)": [-35, -27, 42, 47, 62, 62, 71, 71, 123, 134, 141, 149, 151, 161, 167, 173, 212, 214, 260, 262, 353, 357, 374, 378], "q = (1, 0, 1/2)": [-13, -13, 46, 46, 62, 62, 84, 84, 123, 123, 135, 135, 156, 156, 173, 173, 214, 214, 261, 261, 357, 357, 375, 375], "q = (0, 0, 1/2)": [8, 8, 41, 41, 59, 59, 84, 84, 86, 86, 108, 108, 162, 162, 193, 193, 234, 234, 260, 260, 354, 354, 380, 380], "q = (1/2, 1/2, 1/2)": [25, 28, 38, 50, 52, 69, 74, 83, 95, 95, 136, 137, 152, 167, 181, 183, 218, 224, 264, 265, 349, 362, 373, 379], "q = (1/2, 1/2, 0)": [27, 28, 44, 54, 61, 66, 76, 77, 89, 95, 129, 144, 160, 165, 178, 181, 216, 226, 264, 266, 352, 354, 376, 380]}, "dispersion_cm-1": {"(ζ, 0, 0)": {"ζ = 0": [0, 0, 0, 29, 52, 58, 62, 76, 99, 103, 112, 112, 156, 175, 175, 177, 234, 250, 259, 262, 348, 354, 377, 383], "ζ = 1/4*": [-9, 14, 36, 41, 54, 59, 66, 81, 94, 103, 108, 122, 158, 170, 175, 176, 230, 240, 263, 264, 349, 354, 378, 382], "ζ = 1/2*": [22, 25, 38, 38, 61, 61, 78, 78, 101, 112, 115, 131, 164, 165, 171, 174, 221, 224, 264, 266, 352, 354, 379, 379], "ζ = 3/4*": [-24, 13, 41, 46, 56, 67, 67, 75, 120, 124, 133, 138, 159, 165, 169, 173, 213, 215, 262, 263, 353, 356, 376, 379], "ζ = 1": [-35, -27, 42, 47, 62, 62, 71, 71, 123, 134, 141, 149, 151, 161, 167, 173, 212, 214, 260, 262, 353, 357, 374, 378]}, "(0, ζ, 0)": {"ζ = 0": [0, 0, 0, 29, 52, 58, 60, 76, 94, 103, 112, 128, 156, 175, 175, 176, 233, 234, 259, 276, 343, 354, 379, 383], "ζ = 1/4*": [-17, 21, 33, 41, 57, 60, 61, 80, 96, 103, 118, 129, 155, 170, 175, 178, 230, 233, 260, 275, 345, 355, 377, 382], "ζ = 1/2*": [-24, 24, 32, 59, 62, 63, 73, 77, 109, 110, 130, 132, 152, 166, 172, 177, 223, 228, 261, 271, 349, 356, 375, 380], "ζ = 3/4*": [-31, -19, 36, 57, 63, 65, 69, 76, 119, 126, 136, 145, 150, 162, 169, 175, 216, 219, 261, 265, 352, 357, 374, 379], "ζ = 1": [-35, -27, 42, 47, 62, 62, 71, 71, 123, 134, 141, 149, 151, 161, 167, 173, 212, 214, 260, 262, 353, 357, 374, 378]}, "(0, 0, ζ)": {"ζ = 0": [0, 0, 0, 29, 52, 58, 65, 76, 94, 103, 112, 112, 156, 175, 175, 206, 234, 234, 259, 262, 352, 354, 377, 383], "ζ = 1/8*": [-6, 7, 20, 31, 51, 59, 65, 76, 94, 103, 110, 112, 157, 170, 180, 205, 234, 234, 259, 262, 352, 354, 377, 383], "ζ = 1/4*": [-8, 11, 35, 36, 52, 59, 65, 79, 92, 105, 106, 112, 158, 166, 184, 202, 234, 234, 259, 261, 353, 354, 378, 382], "ζ = 3/8*": [-5, 12, 39, 41, 58, 59, 70, 82, 90, 97, 106, 110, 160, 163, 188, 198, 234, 234, 260, 261, 353, 354, 379, 381], "ζ = 1/2": [8, 8, 41, 41, 59, 59, 84, 84, 86, 86, 108, 108, 162, 162, 193, 193, 234, 234, 260, 260, 354, 354, 380, 380]}}, "density_of_states": {"bin_width_cm-1": 20, "percent_of_modes": [3, 6, 10, 11, 5, 6, 7, 6, 9, 3, 3, 5, 0, 8, 0, 0, 0, 7, 8, 1], "percent_imaginary": 1.7}, "mean_frequency_cm-1": null, "zero_point_energy_meV_per_atom": null, "vibrational_entropy_J_per_K_mol_atoms": null, "isochoric_heat_capacity_J_per_K_mol_atoms": null}, "ground_state": {"method": "r²SCAN+rVV10", "program": "our DFT code", "energy_above_hull_meV_per_atom": 99, "magnetic_order": "none"}, "notes_on_the_results": {"notes": ["There are imaginary modes at 2 of the 6 wavevectors that were calculated. The lowest calculated mode is 35i cm⁻¹ at the zone-boundary point q = (1, 0, 0). It has 86% of its kinetic energy on Se. Se moves furthest. So the crystal would distort at 0 K, unless zero-point motion prevents it. Heat can make such a structure stable, which harmonic phonons can't show.", "The optical frequencies at Γ are without the shift of the longitudinal modes, which takes none above the highest.", "The sums over the modes don't count as values, since they need every mode to be real. With every imaginary mode, which is 1.7% of all, taken as a real one of the same size, the sums over the zone give a mean frequency of 166 cm⁻¹, a zero-point energy of 30.9 meV per atom, and at 298 K an entropy of 39.1 and a heat capacity of 23.2 J/(K·mol of atoms). The lowest gap in the spectrum runs from 250 to 259 cm⁻¹.", "The remaining notes are on the crystal's structure and ground state.", "Started from a learned potential's guess instead, DFT relaxes the crystal into another form, with space group C2/c and 27.64 Å³ per atom, which is 21 meV per atom lower, and which the energy above the hull doesn't count.", "At its size, the gap in r²SCAN+rVV10 is typically 20 to 40% too narrow, by our tests, and can be under half the real one."]}, "run_times": {"this_property": ["Our DFT code, r²SCAN+rVV10 single point (8 atoms, 128 k-points): 11 s on 4 vCPUs (AMD EPYC).", "Our DFT code, r²SCAN+rVV10 single point, 57 runs: from 7 s (8 atoms, 128 k-points) to 27 s (16 atoms, 64 k-points) on 16 vCPUs, summing to 10 min.", "Our DFT code, r²SCAN DFPT permittivity and Born charges with their ground state (8 atoms, 128 k-points, further k-points of its own for the field's response): 39 s on 16 vCPUs (AMD EPYC).", "phonopy, phonon spectrum and thermal properties from given force constants (8 atoms): 3 s on 4 vCPUs (Intel Xeon).", "phonopy, phonon density of states from given force constants (8 atoms): 2 s on 4 vCPUs (Intel Xeon).", "phonopy, phonon dispersion from given force constants (8 atoms): 1 s on 4 vCPUs (Intel Xeon).", "Together these used 3.0 vCPU-hours."]}}